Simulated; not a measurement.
{"formula": "CaPb2Sn3Te6", "space_group": "C2/m", "property": "relaxed structure and formation energy", "method": {"name": "r²SCAN+rVV10", "program": "dft"}, "notes": ["A learned potential took the relaxation's first steps, and DFT finished it. No distortion of lower symmetry was looked for, except any that an order of spins or orbitals brings, so the crystal may be unstable against one.", "The values with spin–orbit coupling rest on a further run, with no atom moved. All the others leave it out. In our tests on four compounds of Pb, formation energies lay 0.12 eV per atom below measured enthalpies on average without the coupling, and 0.03 below with it.", "The hull is built from a list of measured and predicted phases of these elements, in the same method. Most of those were relaxed by a learned potential and then loosely by DFT, which in a few left the potential's cell as it was.", "Without spin–orbit coupling, which lowers free atoms of Tl, Pb, Bi and Po, the cohesive energy is too high.", "A label such as Sn1 counts that element's sites, in the structure's order.", "The formation energy is relative to fcc Ca, fcc Pb, grey Sn and trigonal Te.", "Our list of phases has no other structure of this formula, so none was compared.", "Its two gaps alone don't show whether spin–orbit coupling has inverted the bands.", "Without spin–orbit coupling, the gap in r²SCAN+rVV10 of a compound of Pb, Bi or Po can be far wider than the real one, as it is in PbTe and Bi₂Te₃.", "With spin–orbit coupling a gap in r²SCAN+rVV10 is usually too narrow, unless the bands are inverted, so it needn't be nearer the real one than the gap without."], "structure": {"cell": {"a": 19.739, "b": 4.519, "c": 9.067, "beta": 103.37}, "sites": [["Ca", "2a", 0, 0, 0], ["Pb", "4i", 0.3337, 0, 0.6676], ["Sn", "2c", 0, 0, 0.5], ["Sn", "4i", 0.3337, 0, 0.1666], ["Te", "4i", 0.1652, 0, 0.5875], ["Te", "4i", 0.1659, 0, 0.077], ["Te", "4i", 0.4976, 0, 0.2478]], "relaxed_in": "r²SCAN+rVV10", "before_relaxation": {"source": "a calculated one from the Alexandria database", "space_group": "C2/m", "cell": {"a": 19.931, "b": 4.569, "c": 9.143, "beta": 103.35}, "sites": [["Ca", "2a", 0, 0, 0], ["Pb", "4i", 0.3339, 0, 0.6687], ["Sn", "2c", 0, 0, 0.5], ["Sn", "4i", 0.3338, 0, 0.1672], ["Te", "4i", 0.1653, 0, 0.5872], ["Te", "4i", 0.1659, 0, 0.0764], ["Te", "4i", 0.4975, 0, 0.2474]]}}, "values": {"formation_energy_eV_per_atom": -0.604, "energy_above_hull_meV_per_atom": 22, "cohesive_energy_eV_per_atom": 3.42, "band_gap_eV": 0.9, "gap_is_direct": false, "least_direct_gap_eV": 0.92, "density_g_per_cm3": 6.65, "volume_Å3_per_atom": 32.79, "magnetic_order": "none", "formation_energy_with_spin_orbit_eV_per_atom": -0.567, "band_gap_with_spin_orbit_eV": 0.41, "least_direct_gap_with_spin_orbit_eV": 0.43, "dimensions_of_bonding": 3, "is_polar": false, "nearest_neighbours_Å": {"Sn–Te": 3.15, "Ca–Te": 3.19, "Pb–Te": 3.23}, "neighbours": {"Ca": "6 Te at 3.19 Å [CaTe₆ octahedron]", "Pb": "6 Te (2 at 3.23 and 4 at 3.24 Å) [PbTe₆ octahedron]", "Sn1 and Sn2": "6 Te at 3.15 to 3.22 Å [SnTe₆ octahedron]", "Te1": "3 Sn at 3.17 Å and 3 Pb at 3.24 Å", "Te2": "3 Sn (2 at 3.16 and 1 at 3.22 Å), 1 Ca at 3.19 Å and 2 Pb at 3.23 Å", "Te3": "3 Sn (1 at 3.15 and 2 at 3.21 Å), 2 Ca at 3.19 Å and 1 Pb at 3.24 Å"}, "lowest_mixture_of_other_formulas": [{"formula": "SnTe", "space_group": "Fm-3m", "share_of_atoms": 0.5, "formation_energy_eV_per_atom": -0.283, "structure_is_from": "the Materials Project"}, {"formula": "PbTe", "space_group": "Fm-3m", "share_of_atoms": 0.333, "formation_energy_eV_per_atom": -0.489, "structure_is_from": "the Materials Project"}, {"formula": "CaTe", "space_group": "Fm-3m", "share_of_atoms": 0.167, "formation_energy_eV_per_atom": -1.927, "structure_is_from": "the Materials Project"}], "energy_above_that_mixture_meV_per_atom": 22}, "notes_on_the_results": {"notes": ["Through its 6 Te, Ca shares edges with 2 Ca, 4 Pb and 6 Sn, and corners with 6 Sn. Through its 6 Te, Pb shares edges with 2 Ca, 4 Pb and 6 Sn, and corners with 6 Sn. Through its 6 Te, Sn1 shares edges with 2 Ca, 4 Pb and 6 Sn, and corners with 4 Ca and 2 Pb. Through its 6 Te, Sn2 shares edges with 2 Ca, 4 Pb and 6 Sn, and corners with 1 Ca and 5 Pb.", "No moments survive from a start with parallel spins.", "The band gap is indirect, from a point near k = (1, 0, −0.13) to a point near k = (0.77, 0.46, 0). The least direct gap lies at a point near k = (0.78, 0.45, 0). Here k is in the reciprocal axes of the conventional cell."], "on_the_method": {"known_error": "On compounds with a large volume per atom in our tests, it missed measured formation enthalpies by 0.06 eV per atom and volumes by 1.7% on average. Its competing phases and elements may have used any of our builds. Put on one zero, their energies agreed within 0.13 meV per atom in nine of ten, but about one magnetic run in fifty ended in another state."}}, "run_times": {"relaxation_and_ground_state": ["The learned potential PET-MAD, first guess at the structure, which DFT may not use (12 atoms): 8 s on 4 vCPUs (AMD EPYC).", "r²SCAN+rVV10 single point, 2 runs (12 atoms): 15 s (36 k-points) and 41 s (24 k-points, spin-polarised) on 4 vCPUs (Intel Xeon).", "r²SCAN+rVV10 single point (12 atoms, 108 k-points): 15 s on 16 vCPUs (Intel Xeon).", "r²SCAN+rVV10 relaxation, 2 runs (12 atoms, 5 steps): 9 s (108 k-points) and 14 s (24 k-points) on 16 vCPUs.", "r²SCAN+rVV10 single point with band energies, 4 runs (12 atoms, 80 k-points): from 10 s (bands at 87 k-points) to 27 s (bands at 91 k-points) on 16 vCPUs, summing to 84 s.", "r²SCAN+rVV10+SOC single point with band energies, 2 runs (12 atoms, 36 k-points): 31 s (with a search for the band edges over many further k-points) and 33 s (bands at 14 k-points) on 16 vCPUs (Intel Xeon).", "Together these used 54 vCPU-minutes."]}}